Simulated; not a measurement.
{"formula": "SiC", "space_group": "P3m1", "property": "point defect", "of": {"defect": "Si vacancy", "site": ["Si", "1b", "1/3", "2/3", 0.1001]}, "method": {"name": "HSE06 supercell at one k-point, with the atoms held where r²SCAN left them after a search in PBEsol, and corrected for its size", "program": "VASP 6.6.1, with our DFT code for the band gap and the permittivities, and pydefect 0.10.1 for the correction", "known_error": "This sort of defect wasn't checked systematically, but donors' levels deeper than 0.1 eV were 0.3 eV from measured ones on average, and anion vacancies' 0.5 eV."}, "notes": ["The remaining notes are on the crystal's structure and ground state.", "The gap in r²SCAN is typically 20 to 30% too narrow, by our tests."], "caution": "Some of these results are doubtful; see the notes after them.", "structure": {"cell": {"a": 3.078, "c": 25.182}, "sites": [["Si", "1a", 0, 0, 0], ["Si", "1a", 0, 0, 0.2001], ["Si", "1a", 0, 0, 0.4001], ["Si", "1a", 0, 0, 0.6002], ["Si", "1b", "1/3", "2/3", 0.1001], ["Si", "1b", "1/3", "2/3", 0.5002], ["Si", "1b", "1/3", "2/3", 0.8001], ["Si", "1c", "2/3", "1/3", 0.3001], ["Si", "1c", "2/3", "1/3", 0.7], ["Si", "1c", "2/3", "1/3", 0.9001], ["C", "1a", 0, 0, 0.075], ["C", "1a", 0, 0, 0.275], ["C", "1a", 0, 0, 0.4751], ["C", "1a", 0, 0, 0.6752], ["C", "1b", "1/3", "2/3", 0.1753], ["C", "1b", "1/3", "2/3", 0.5754], ["C", "1b", "1/3", "2/3", 0.8753], ["C", "1c", "2/3", "1/3", 0.3753], ["C", "1c", "2/3", "1/3", 0.775], ["C", "1c", "2/3", "1/3", 0.9751]], "relaxed_in": "r²SCAN", "starting_structure": "a measured one from the Crystallography Open Database"}, "values": {"stable_charges": null, "transition_levels": null}, "ground_state": {"method": "r²SCAN", "program": "our DFT code", "energy_above_hull_meV_per_atom": 0, "magnetic_order": "none"}, "notes_on_the_results": {"notes": ["Charges from +2 to −4 were calculated, in a supercell of 180 atoms whose images lie 9.2 Å apart. There, at one mean-value k-point, away from Γ, VASP relaxed 48 defect structures with PBEsol, and then, with r²SCAN, the best at each charge that the defect held. A relaxation stops, often at its first step in the second functional, once it is predicted to gain under 4 meV more in the first or 8 meV in the second, and that gain is counted. One that runs out of steps may have up to 50 meV left. The size correction (after Kumagai and Oba) uses a static permittivity of 9.8 to 10.3 by axis. Of three sites it is on the one that is lowest at a charge of −4, by 0.27 and 0.28 eV in PBEsol. Its other charges were started only there, and on another site its levels may differ. Of the ten sites that Si has, only three were calculated.", "VASP then ran HSE06 on seven of the defect's structures and on the perfect cell, with the atoms held. Those are the states that were stable in r²SCAN or might become so, and the hybrid hasn't tested any other charge. The valence-band top is the perfect cell's highest level, moved by r²SCAN's step from its k-point to the true top, and the gap of 2.9 eV is HSE06's by our DFT code.", "Its levels in HSE06 aren't settled, since not every run finished soundly.", "Counting from the valence-band top, the study from r²SCAN's energies, in the same gap, has (+2/+1) at 1.31 eV; (+1/−1) at 1.91 eV; (−1/−2) at 2.49 eV. Not all of that study's levels are settled.", "These further numbers aren't settled. By HSE06's own states, at +2, +1, 0, −1, −2 and −3, (+2/+1) lies 1.28 eV above the valence-band top, (+1/−1) lies 0.79 eV below the conduction-band bottom and (−1/−2) lies 0.47 eV below the conduction-band bottom.", "The remaining notes are on the crystal's structure and ground state.", "Another structure of this formula is level with the crystal within the error of its estimate. The estimate rests on a stored DFT result in VASP's r²SCAN, shifted by a fit to the scale of our DFT code's r²SCAN. Only the shift depends on a structure that a learned potential relaxed."]}, "run_times": {"this_property": ["Our DFT code, r²SCAN single point (20 atoms, 64 k-points): 9 s on 4 vCPUs (AMD EPYC 7R13).", "Our DFT code, HSE06 single point (20 atoms, 64 k-points): 28 s on 16 vCPUs (AMD EPYC).", "Our DFT code, r²SCAN single point with band energies (20 atoms, 144 k-points, bands at 4 k-points): 10 s on 4 vCPUs (Intel Xeon 6975P-C).", "Our DFT code, r²SCAN DFPT Γ-point phonons, permittivity and Born charges with their ground state (20 atoms, 64 k-points, further k-points of its own for the field's response): 5 s on one H100 GPU.", "pydefect, finite-size charge corrections, 51 runs: 3 to 5 s each on 4 vCPUs, summing to 3.5 min.", "Its runs, timed or not, include those on the perfect crystal, and the semilocal search for the defect's structures."]}}